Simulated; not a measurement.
{"step": "RhCl(CO)2* + H* → Rh(CO)2* + HCl*", "covered_by": "H*, 12 in the cell, or 11.9 a nm²", "face": "Rh(111)", "about": "Part of a network of reactions for the thermal atomic layer deposition of Rh on itself. The slab was cut from the crystal at rev-vdW-DF2's lattice (a = 3.811 Å), and is 6.6 Å thick, with its lowest 50% of atoms held. In rev-vdW-DF2's tests of this slab with Cl, CO and an adatom, a finer k-mesh than the energies' moved an energy of adsorption by up to 0.01 eV (0.6%), a wider cell (where the site was the same) by 0.04 eV (2.1%), and more held layers by 0.06 eV (3.0%), where the percentages are of those energies' mean size. The clean slab has no moment in rev-vdW-DF2, but r²SCAN+rVV10 has a magnetic state that is 3 meV an atom lower, which isn't used.", "method": "Plane-wave PAW DFT in our DFT code. rev-vdW-DF2 made the structures and vibrations, from starts that learned potentials proposed, and r²SCAN+rVV10, optB88-vdW and RPBE are single points on those structures. optB88-vdW is close kin to rev-vdW-DF2, so their agreement shows little. RPBE has no dispersion, so it binds large fragments too weakly, to the slab and to each other. A star marks what is adsorbed. Energies are electronic, with no zero-point energy unless they say so. PET-MAD ran with D3 dispersion. The slab is Rh64, with its lowest 32 atoms held, in a cell of 1.01 nm² by 25 Å, with a dipole correction. Its k-mesh is 2×2 shifted for structures and 3×3 shifted for energies, which are extrapolated from a Gaussian smearing of 0.2 eV. Each energy had a search for lower electronic states. rev-vdW-DF2's also tested for a magnet, and the other methods have spin only where it found one. In a bond or a structure the slab's atoms are marked (s) and the layer's (l), and z is from the slab's highest atom under the layer alone. Atoms count as bonded within 1.22 times the sum of their covalent radii plus 0.1 Å, and hollows of different stacking aren't told apart. Wavenumbers are with the slab held still, so by the reduced mass the stretch of a bond to one of its atoms is too low, by up to about half where that atom is much the lighter. The layer is held still too, so the stretch of a heavy atom's bond to one of its light atoms can be several times too low. The layer's copies are spectators, and whatever the equation names is added to them. Every structure has that same count, which stay whole on the slab but are arranged anew, and its energy is taken against the layer alone, as its own search arranged it, which needn't be the lowest way. What is added can squeeze the spectators into the rest of a small cell, which can cost more than on a wide face at this coverage. Only a metal atom that is added, bare or in a complex, may bond to spectators, and not if one of its ligands is their like. Any other bond to one counts as another species, and so as another step. Whether such a layer would form, or last at a process's temperature, isn't tested here. Each reactant and product is at its lowest found, in a cell of its own with the whole layer. But RhCl(CO)2* was sought by landing the free molecule, so a lower form may lie behind a barrier. A path may pass through such a form, and the values still count from the given one.", "the_layer_alone_in_rev-vdW-DF2": {"copies_by_their_bonds": {"H to 3 Rh": 12}}, "search": "The learned potential PET-MAD began 18 scans and 40 guesses with the bonds half made, tried tops in 32 further arrangements of the spectators, and refined the lowest. DFT tried 4 of its lowest paths, and a lower one may exist. Moves between sites, of the spectators too, are taken to be faster than the step.", "known_errors": ["Against 15 barriers of small molecules on Ru, Rh, Ir and NiAl, derived from measurements (three are those of functionals that match molecular beams, one of them RPBE), the mean absolute error was 0.41 eV (46% of the mean size) in rev-vdW-DF2, 0.50 (55%) in r²SCAN+rVV10, 0.35 (39%) in optB88-vdW and 0.16 (18%) in RPBE. On average rev-vdW-DF2 put the 7 from the gas 0.56 eV (77%) too low, the 5 splittings on the surface 0.29 eV (31%) too low and the 3 recombinations 0.28 eV (22%) too high. In rev-vdW-DF2, 29 differences between them of over 0.2 eV (0.87 on average) were 58% off, and 86% had the right sign. So rev-vdW-DF2 missed our pass mark (0.2 eV and 25%, with differences under 50% off and 85% right in sign). RPBE met it. Trends between faces are barely tested. No measured case had a halogen, a precursor or a large ligand, or was on Mo or a silicide.", "In all 26 whole reactions that were checked against tabulated enthalpies (of metal halides, carbonyls and RuO₄), all four methods put the way from the gaseous precursor to the film too far uphill, by a mean 1.6 to 1.9 eV a molecule (47% to 57% of the mean size). Their spread doesn't show this error, and how it's shared among the steps is unknown.", "That check is of clean faces. Among spectators only two values were checked, water's binding among O on Ru and CO's barrier to burning among O on Rh (with 0.44 of a layer, against the measured 0.5), and the mean absolute error was 0.18 eV (20% of the mean size) in rev-vdW-DF2, 0.33 (37%) in r²SCAN+rVV10, 0.18 (21%) in optB88-vdW and 0.27 (30%) in RPBE. These are too few for a pass.", "A lower arrangement may exist. A fragment that is no step's reactant has seldom had such a start.", "Of 161 random states and tops on covered faces, a search twice as long from another seed found one lower by over 0.1 eV for 29 (18%), by 1.12 eV at most, and only a higher one for 25. It found one for 1 of the 2 that had none.", "In 14 random cases with no spin in the narrower cells, VASP's r²SCAN+rVV10 gave the saddles' heights over their two ends within 0.008 eV of this program's on average (1.0% of their mean size), and 0.04 eV at worst."], "outcome": "In DFT a rough band between a minimum of the reactants and one of the products showed no saddle above both, so the top is the highest minimum on it.", "top_above_the_reactants_eV": {"covered": {"rev-vdW-DF2": 1.38, "r²SCAN+rVV10": 1.66, "optB88-vdW": 1.28, "RPBE": 0.82, "range": "0.84 eV, 65% of their mean size (0.38 eV without RPBE)"}}, "rates": {"about": "By transition-state theory, at kT/h over the highest in free energy of the top and the two sides, with no tunnelling, diffusion or count of equivalent paths. Where two fragments meet, a constant is per site, and is to be multiplied by both coverages. The adsorbate's atoms vibrate harmonically on a rigid slab, with imaginary modes and those under 50 cm⁻¹ raised to that, which understates the entropy of what is loosely bound. They leave out the layer's own vibrations and the entropy of its arrangements. The products apart have no energy here, so no rise to them is counted.", "°C": [200, 300, 400], "forward": {"rev-vdW-DF2_zero_point_change_to_the_top_eV": -0.02, "rev-vdW-DF2_prefactor_over_the_top_at_300_°C_per_s": "3.4e+15", "log10_rate_constant_per_s": {"rev-vdW-DF2": [0.8, 3.5, 5.5], "r²SCAN+rVV10": [-2.2, 1.1, 3.4], "optB88-vdW": [1.9, 4.4, 6.2], "RPBE": [6.8, 8.5, 9.7], "range": [9.0, 7.4, 6.3], "range_without_RPBE": [4.1, 3.3, 2.8]}}}, "in_rev-vdW-DF2": {"apart": {"RhCl(CO)2*": "Rh to 3 Rh; C to 1 Rh; Cl to 1 Rh", "H*": "H to 3 Rh"}, "along_the_path": {"before": {"eV_against_the_top_on_the_structures_mesh": -0.99, "parting_Rh1–Cl6_Å": 2.5, "forming_Cl6–H7_Å": 3.05, "bonded": "Rh to 3 Rh; Cl to 1 Rh; H to 3 Rh"}, "top": {"eV_against_the_top_on_the_structures_mesh": 0.0, "parting_Rh1–Cl6_Å": 3.94, "forming_Cl6–H7_Å": 1.33, "bonded": "Rh to 3 Rh; Rh to a spectator's H"}, "after": {"eV_against_the_top_on_the_structures_mesh": 0.0, "parting_Rh1–Cl6_Å": 3.94, "forming_Cl6–H7_Å": 1.33, "bonded": "Rh to 3 Rh; Rh to a spectator's H"}}, "at_the_top": {"bonds_to_the_slab_Å": {"Rh1–Rh(s)": [2.59, 2.61, 2.84]}, "own_bonds_Å": {"Rh1–C2": 1.88, "C2–O3": 1.15, "Rh1–C4": 1.87, "C4–O5": 1.15, "Cl6–H7": 1.33}, "bader_charge_e": 0.1, "bader_charges_e": {"Rh1": 0.36, "C2": 1.0, "O3": -1.09, "C4": 0.99, "O5": -1.09, "Cl6": -0.32, "H7": 0.25}, "work_function_eV": {"the_layer_alone": 5.45, "with_it": 5.81}, "wavenumbers_cm-1": "18 24 30 40 50 65 74 79 89 153 179 218 356 378 413 439 453 516 1991 2038 2360", "to_the_nearest_spectators_Å": ["Rh1–H(l) 2.01", "H7–H(l) 2.90", "Rh1–H(l) 3.13"], "structure_Å": "Rh1 0.00 0.00 2.12; C2 1.26 0.16 3.51; O3 2.04 0.29 4.34; C4 -1.48 0.34 3.21; O5 -2.39 0.58 3.87; Cl6 1.38 -3.46 3.42; H7 1.34 -3.35 2.10; Rh(s) -1.35 -0.38 -0.06; Rh(s) -0.04 1.90 0.01; Rh(s) 1.35 -0.42 -0.08; H(l) 1.35 1.05 1.05; H(l) 4.01 -3.49 0.95; H(l) -2.67 -1.15 0.96"}}, "notes": ["On the clean face's lowest proposed path DFT found no saddle, as it only rises towards the products, so there is no top to compare."], "run_times": ["a search for a fragment's layers with the learned potential PET-MAD (88 atoms): 686 s on 16 vCPUs (AMD EPYC).", "anneals by molecular dynamics, and relaxations with a learned potential, and not DFT (76 atoms): 61 s on one shared H100.", "relaxations with a learned potential, and not DFT (76 atoms): 1 s on one shared H100.", "rev-vdW-DF2 relaxation of a slab in our DFT code, 4 runs (76 atoms): 27 to 31 s each on 16 vCPUs (AMD EPYC).", "rev-vdW-DF2 single point on a slab in our DFT code, with a search for lower electronic states, 4 runs (76 to 83 atoms): 24 to 1,042 s each on 16 vCPUs (AMD EPYC, Intel Xeon).", "a search for a fragment's poses with the learned potential PET-MAD (70 atoms): 605 s on 16 vCPUs (AMD EPYC).", "a search for a step's saddles with the learned potential PET-MAD, 2 runs (71 to 83 atoms): 1,743 to 3,656 s each on 16 vCPUs (AMD EPYC, Intel Xeon).", "a search for a fragment's poses among spectators with the learned potential PET-MAD (82 atoms): 812 s on 16 vCPUs (Intel Xeon).", "rev-vdW-DF2 search for a saddle and its ends in our DFT code, with the learned potential PET-MAD choosing the steps (83 atoms): 1,484 s on 16 vCPUs (AMD EPYC).", "r²SCAN+rVV10 single point on a slab in our DFT code, with a search for lower electronic states, 2 runs (76 to 83 atoms): 120 to 164 s each on 16 vCPUs (AMD EPYC).", "optB88-vdW single point on a slab in our DFT code, with a search for lower electronic states, 2 runs (76 to 83 atoms): 105 to 234 s each on 16 vCPUs (Intel Xeon).", "RPBE single point on a slab in our DFT code, with a search for lower electronic states, 2 runs (76 to 83 atoms): 88 to 100 s each on 16 vCPUs (Intel Xeon).", "rev-vdW-DF2 force constants of an adsorbate by finite differences in our DFT code, 2 runs (83 atoms): 337 to 353 s each on 16 vCPUs (AMD EPYC)."]}